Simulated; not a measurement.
{"formula": "Mn2TaSe4", "space_group": "P-1", "property": "relaxed structure and formation energy", "method": {"name": "r²SCAN", "program": "dft", "known_error": "On magnetic metals in our tests, it missed measured formation enthalpies by 0.08 eV per atom and volumes by 2% on average. Its competing phases and elements may have used any of our builds. Put on one zero, their energies agreed within 0.13 meV per atom in nine of ten, but about one magnetic run in fifty ended in another state."}, "notes": ["The values with spin–orbit coupling rest on a further run, with no atom moved and the spins started along c. All the others leave it out.", "The hull is built from a list of measured and predicted phases of these elements, in the same method. Most of those were relaxed by a learned potential and then loosely by DFT, which in a few left the potential's cell as it was.", "In our tests the cohesive energies of 22 transition metals missed by 0.4 eV per atom on average, and a compound carries its elements' errors in proportion.", "A label such as Mn1 counts that element's sites, in the structure's order.", "The formation energy is relative to antiferromagnetic δ-Mn (lower in r²SCAN than its usual form), bcc Ta and trigonal Se.", "Our list of phases has no other structure of this formula, so none was compared.", "r²SCAN can give a metal moments that are too large, or that the real one lacks, and can choose the wrong order."], "caution": "Some of these results are doubtful; see the notes after them.", "values": {"formation_energy_eV_per_atom": -0.83, "energy_above_hull_meV_per_atom": 110, "cohesive_energy_eV_per_atom": 4.33, "band_gap_eV": 0.0, "states_at_fermi_level_per_eV_per_atom": 0.06, "unenhanced_sommerfeld_coefficient_mJ_per_K2_per_mol_of_atoms": 0.14, "density_g_per_cm3": 6.79, "volume_Å3_per_atom": 21.19, "magnetic_order": "ferrimagnetic", "kind_of_order_is_decided_in_this_method": true, "net_moment_μB_per_formula_unit": 0.0, "formation_energy_with_spin_orbit_eV_per_atom": -0.828, "band_gap_with_spin_orbit_eV": 0.0, "states_at_fermi_level_with_spin_orbit_per_eV_per_atom": 0.06, "dimensions_of_bonding": 3, "is_polar": false, "nearest_neighbours_Å": {"Mn–Se": 2.51, "Ta–Se": 2.54}, "neighbours": {"Mn1": "6 Se at 2.51 to 2.87 Å and 1 Ta at 3.18 Å [MnSe₆ octahedron, uneven bonds, angles 77 to 100°]", "Mn2": "6 Se at 2.55 to 2.81 Å and 1 Ta at 3.31 Å [MnSe₆ octahedron, angles 81 to 99°]", "Ta": "6 Se at 2.54 to 2.79 Å, 1 Ta at 3.15 Å and 2 Mn at 3.18 and 3.31 Å [TaSe₆ octahedron, angles 79 to 104°]", "Se1 and Se2": "1 Ta at 2.55 to 2.56 Å and 3 Mn at 2.51 to 2.73 Å", "Se3": "2 Ta at 2.54 and 2.55 Å and 3 Mn (1 at 2.69, 1 at 2.78 and 1 at 2.87 Å)", "Se4": "3 Mn (1 at 2.70, 1 at 2.73 and 1 at 2.81 Å) and 2 Ta at 2.77 and 2.79 Å"}, "shortest_distances_of_other_pairs_Å": {"Mn–Mn": 3.47}, "lowest_mixture_of_other_formulas": [{"formula": "MnSe", "space_group": "F-43m", "share_of_atoms": 0.571, "formation_energy_eV_per_atom": -0.94, "structure_is_from": "the Materials Project"}, {"formula": "TaSe2", "space_group": "R3m", "share_of_atoms": 0.429, "formation_energy_eV_per_atom": -0.939, "structure_is_from": "the Materials Project"}], "energy_above_that_mixture_meV_per_atom": 110}, "structure": {"cell": {"a": 6.622, "b": 7.098, "c": 7.425, "alpha": 74.53, "beta": 89.86, "gamma": 62.93}, "sites": [["Mn", "2i", 0.2025, 0.0224, 0.1373], ["Mn", "2i", 0.2128, 0.0433, 0.6084], ["Ta", "2i", 0.4956, 0.5018, 0.2115], ["Se", "2i", 0.0598, 0.7292, 0.1865], ["Se", "2i", 0.0723, 0.7275, 0.6933], ["Se", "2i", 0.4656, 0.2241, 0.0709], ["Se", "2i", 0.4681, 0.2565, 0.5601]], "relaxed_in": "r²SCAN", "before_relaxation": {"source": "a calculated one from the Alexandria database", "space_group": "C2/m", "cell": {"a": 13.54, "b": 3.653, "c": 6.702, "beta": 119.58}, "sites": [["Mn", "4i", 0.2526, 0, 0.292], ["Ta", "2a", 0, 0, 0], ["Se", "4i", 0.1122, 0, 0.4457], ["Se", "4i", 0.3671, 0, 0.0322]]}}, "notes_on_the_results": {"notes": ["DFT reaches this structure both by itself and after a learned potential has taken the relaxation's first steps. No distortion of lower symmetry was looked for, except any that an order of spins or orbitals brings, so the crystal may be unstable against one.", "The states at the Fermi level are averaged over about 0.1 eV. Its bands overlap so little that this average may be what gives it most of them, so they and the Sommerfeld coefficient are only rough.", "The crystal's relaxation began in space group C2/m with 7 atoms in the primitive cell, and didn't keep that symmetry.", "Through its 6 Se, each Mn shares a face with 1 Ta, edges with 6 Mn, and corners with 6 Ta. Through its 6 Se, Ta shares faces with 2 Mn, edges with 2 Ta, and corners with 12 Mn.", "The MnSe in the mixture lies 40 meV per atom below its usual form, which is in space group Fm-3m (COD 1541251).", "Against the structure on which the magnetic orders were first compared, the lowest one's relaxation strains the crystal by up to 1.8% and shifts atoms by up to 0.28 Å.", "It has no gap, as the valence and conduction bands overlap, by at least 0.12 eV.", "With spin–orbit coupling it has no gap, as the valence and conduction bands, of both spins together, overlap by at least 0.10 eV. Without it there is none, as they overlap by at least 0.12 eV. The two overlaps come from different k-points, so a change in them needn't all be the coupling's.", "Its bands, in r²SCAN, touch or overlap only slightly, and that functional can close a real gap."]}, "run_times": {"relaxation_and_ground_state": ["The learned potential PET-OMat, first guess at the structure, which DFT may not use (7 atoms): 9 s on 4 vCPUs (Intel Xeon).", "r²SCAN single point, 4 runs (7 atoms, spin-polarised): from 12 s (64 k-points) to 41 s (288 k-points, light settings) on 4 vCPUs, summing to 93 s.", "r²SCAN single point, 21 runs (spin-polarised): from 9 s (7 atoms, 432 k-points, light settings) to 58 s (14 atoms, 336 k-points) on 16 vCPUs, summing to 8.1 min.", "r²SCAN relaxation, 8 runs (spin-polarised): from 8 s (7 atoms, 108 k-points, 5 steps) to 2.0 min (14 atoms, 168 k-points, 9 steps) on 16 vCPUs, summing to 6.9 min.", "r²SCAN single point with band energies, 5 runs (14 atoms, 336 k-points, spin-polarised): from 57 s (bands at 45 k-points) to 90 s (bands at 409 k-points) on 16 vCPUs, summing to 6.0 min.", "r²SCAN single point with density of states (14 atoms, 64 k-points, 512-point k-mesh for the density of states, spin-polarised): 34 s on 16 vCPUs (AMD EPYC).", "r²SCAN+SOC single point with density of states (14 atoms, 64 k-points, 512-point k-mesh for the density of states): 2.3 min on 16 vCPUs (AMD EPYC).", "r²SCAN+SOC single point with band energies (14 atoms, 64 k-points, bands at 22 k-points): 58 s on 16 vCPUs (AMD EPYC).", "Together these used 6.8 vCPU-hours."]}}